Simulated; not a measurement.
{"what": "The passage of one Na atom through monolayer 1H-NbS₂ with one S vacancy in the upper face.", "series": ["Metals through monolayer 1H-NbS₂ with one S vacancy in the upper face (the metal changes)", "Na through openings in monolayer 1H-NbS₂ (the opening changes)", "Na through sheets with one chalcogen vacancy in the upper face (the sheet changes)"], "method": "Plane-wave PAW DFT in our DFT code, with a smooth cutoff about 330 eV, Gaussian smearing of 0.1 eV, a dipole correction and a search for lower electronic states at each minimum and top. Structures, and every value that names no other method, are from rev-vdW-DF2 on a shifted 2×2 k-mesh, at its own lattice constant. The values of r²SCAN+rVV10, RPBE are single points at those structures, and not their own minima or saddles. RPBE has no dispersion. In our tests r²SCAN+rVV10 made cells of this sheet magnetic with no guest, which is probably false and makes that method's values noisy. Each value under energies includes the change that rev-vdW-DF2 gave on a shifted 4×4 k-mesh. The periodic cell is neutral, with one guest, and the sheet free-standing, with no substrate, metal film or field. Energies are static, with no zero-point or thermal terms, and with collinear spin and no spin–orbit coupling.", "search": "The learned potential PET-MAD-S 1.6 proposed the structures: it dropped the atom on up to ten spots of each face (or of one, where they're alike) and put it at 16 random places in the sheet, all within 2.5 Å of the defect's middle, and relaxed 15 ways through, of which 2 had their minima relaxed in DFT. The minima and tops given here were then relaxed in rev-vdW-DF2, with every atom free and the cell fixed, the tops by a climbing elastic band. The atom was also dropped into the widest channel in rev-vdW-DF2 itself. The path is the lowest over all those hops, which may be joined through copies by symmetry. Hops that looked far lower than the highest weren't climbed. No path was tried on which the atom stays behind in place of one of the sheet's, so a lower route may exist. The landings and the path were chosen on the coarser k-mesh. In choosing the deepest minimum, one more within 0.15 eV of the lowest was also compared on the finer one.", "lab_check": "The barriers are unchecked, as we found no measured one for a metal's passage through a known opening. Against related measurements, mostly on supported sheets or bulk crystals, r²SCAN+rVV10 missed two of our marks. Taking a top under the free atom's energy plus 0.3 eV as passable, it gave 4 of 5 reported outcomes (3 of them inferred with DFT's help), but not the only one that was blocked, Au at bilayer silica. For K on graphene it gave a binding 46% (0.46 eV) stronger, and a height just over 7% lower, than those on graphite, against marks of 25% and 7%. It met our marks on 6 bond lengths in graphene's holes (1.2% off on average; 4 are EXAFS fits of N-doped carbon powders) and on adatoms' sites and magnetism (5 of 6 right, but not Co's site).", "known_errors": "The search can miss a lower path or minimum. A second one, with other random starts and twice the effort, moved 5 of 58 random cases' barriers by over 0.1 eV: one down by 0.4 eV (53%), and four up by 8 to 14%. Another learned potential led DFT to a barrier over 0.1 eV lower in 2 of 27 (by 4 to 5%), and to such a deeper minimum in 1 of 28 (by 7% of its binding). Cells about twice as large moved 10 barriers by 0.05 eV on average (1.5% of their mean, but 45% of the smallest), and their binding energies by up to 7%, though the cases that depend most on the k-mesh weren't among them. In 4 cases VASP, on the same structures, differed by up to 0.02 eV in the barrier (at most 8%) and up to 0.13 eV in the binding energy (29% of that one).", "definitions": "A minimum counts if the guest has pulled none of the sheet's atoms from its place and lies within 3.3 Å of the defect's axis, or else only where no other was found. A landing is the lowest such one that an atom dropped from that side relaxed into, which can lie within the sheet, or at which the proposed paths stopped at over 2.1 Å from the middle on that side, if the way from there has the same top. A barrier is the path's top over that landing, so it leaves out the energy to get away again afterwards. The binding energy is the free atom's and the empty sheet's, less that of the deepest minimum that counts, which needn't lie on the path. A height is over the sheet's middle plane, as that lies about the atom. The solid metal is bcc Na.", "empty_sheet": {"cell": "Nb16S31", "unstrained_lattice_constant_A": 3.332, "faces_are_alike": false, "widest_straight_channel_radius_to_the_nuclei_A": 1.91, "cell_moment_muB": {"rev-vdW-DF2": 0.0, "r²SCAN+rVV10": 0.02, "RPBE": 0.0}, "work_function_of_the_upper_face_eV": 6.08, "about": "This is the lowest form that was found from starts near the plain cut. One whose atoms have hopped to other sites could be lower.", "largest_move_as_the_opening_relaxed_A": 0.56}, "free_atom_moment_muB": {"rev-vdW-DF2": 1.0, "r²SCAN+rVV10": 1.0, "RPBE": 1.0}, "energies": {"barrier_from_above_eV": {"rev-vdW-DF2": 4.27, "r²SCAN+rVV10": 4.41, "RPBE": 4.14}, "barrier_from_below_eV": {"rev-vdW-DF2": 4.39, "r²SCAN+rVV10": 4.59, "RPBE": 4.26}, "binding_energy_eV": {"rev-vdW-DF2": 2.76, "r²SCAN+rVV10": 3.04, "RPBE": 2.51}, "top_over_the_free_atom_eV": {"rev-vdW-DF2": 1.63, "r²SCAN+rVV10": 1.55, "RPBE": 1.75}, "deepest_minimum_over_the_solid_metal_eV": {"rev-vdW-DF2": -1.74}, "top_over_the_solid_metal_eV": {"rev-vdW-DF2": 2.64}, "deepest_minimum_over_an_adatom_on_the_perfect_sheet_eV": {"rev-vdW-DF2": 0.43, "r²SCAN+rVV10": 0.19, "RPBE": 0.35}, "top_over_an_adatom_on_the_perfect_sheet_eV": {"rev-vdW-DF2": 4.81, "r²SCAN+rVV10": 4.78, "RPBE": 4.61}}, "agreement": {"barrier_from_above": "The 3 functionals span 0.27 eV (6% of rev-vdW-DF2's value), and agree on the sign.", "binding_energy": "The 3 functionals span 0.53 eV (19% of rev-vdW-DF2's value), and agree on the sign.", "top_over_the_free_atom": "The 3 functionals span 0.20 eV (12% of rev-vdW-DF2's value), and agree on the sign."}, "rates": {"about": "log₁₀ of the passages a second of an atom at the upper landing, by Arrhenius's law with an assumed, and not calculated, attempt frequency of 10¹³ per second. It leaves out getting away on the far side, and the atom's leaving by easier ways.", "at_100_C": {"rev-vdW-DF2": -44.7, "r²SCAN+rVV10": -46.6, "RPBE": -42.9, "spread_in_decades": 3.6}, "at_400_C": {"rev-vdW-DF2": -19.0, "r²SCAN+rVV10": -20.0, "RPBE": -18.0, "spread_in_decades": 2.0}}, "landing_from_above": {"height_A": 3.1, "nearest_neighbours_A": {"S": [2.77, 2.77]}, "guest_hirshfeld_moment_muB": 0.0, "guest_bader_charge_e": 0.89, "largest_move_of_a_sheet_atom_A": 0.09, "cell_moment_muB": {"rev-vdW-DF2": 0.0, "r²SCAN+rVV10": 0.66, "RPBE": 0.0}, "work_function_of_the_upper_face_eV": 5.08}, "landing_from_below": {"height_A": -3.38, "nearest_neighbours_A": {"S": [2.73, 2.73, 2.87]}, "guest_hirshfeld_moment_muB": 0.0, "guest_bader_charge_e": 0.9, "largest_move_of_a_sheet_atom_A": 0.05, "cell_moment_muB": {"rev-vdW-DF2": 0.0, "r²SCAN+rVV10": 0.23, "RPBE": 0.0}, "work_function_of_the_upper_face_eV": 6.03}, "top_of_the_path": {"height_A": -0.65, "nearest_neighbours_A": {"S": [2.39, 2.48, 2.51, 2.58], "Nb": [3.08, 3.09, 3.29, 3.49]}, "guest_hirshfeld_moment_muB": 0.0, "guest_bader_charge_e": 0.78, "sheet_bonds_opened": ["Nb–S from 2.38 to 5.12 Å", "Nb–S from 2.42 to 4.48 Å", "Nb–S from 2.50 to 4.71 Å"], "sheet_bonds_made": ["Nb–S from 5.15 to 2.85 Å", "Nb–S from 3.96 to 2.41 Å"], "largest_move_of_a_sheet_atom_A": 2.3, "cell_moment_muB": {"rev-vdW-DF2": 0.0, "r²SCAN+rVV10": 1.09, "RPBE": 0.0}, "work_function_of_the_upper_face_eV": 5.77, "energy_of_bending_the_sheet_alone_eV": 3.76}, "lower_minimum_away_from_the_opening": {"under_the_deepest_that_counts_eV": 0.19, "height_A": -3.54, "from_the_axis_A": 3.96, "nearest_neighbours_A": {"S": [2.71, 2.76, 2.77]}}, "path": {"about": "From above to below, in rev-vdW-DF2, without the finer mesh. Energies count from the landing from above, and the images' include the smearing's entropy.", "steps": [{"minimum_eV": 0.0, "height_A": 3.1, "nearest_neighbours_A": {"S": [2.77, 2.77]}}, {"hop": "climbed", "top_eV": 4.29, "images_height_A": [3.1, 3.25, 2.75, 1.5, -0.65, -3.31, -2.69, -3.33, -3.38], "images_eV": [0.0, -0.1, 1.25, 2.64, 4.29, 2.11, 1.1, 0.1, -0.12], "images_cell_moment_muB": [0, 0, 0, 0, 0, 0, 0, 0, 0], "its_dips_relaxed": [{"minimum_eV": -0.12, "height_A": 3.3, "nearest_neighbours_A": {"S": [2.73, 2.73, 2.86]}}]}, {"minimum_eV": -0.12, "height_A": -3.38, "nearest_neighbours_A": {"S": [2.73, 2.73, 2.87]}}], "crosses_this_far_from_the_axis_A": 1.7, "higher_paths_tops_eV": [4.37]}, "structures": {"about": "Cartesian positions in Å, from rev-vdW-DF2, of the guest and of 24 of the sheet's atoms about its way.", "cell": [[13.329, 0.0, 0.0], [-6.664, 11.543, 0.0], [0.0, 0.0, 17.0]], "empty": ["Nb -1.89 1.09 -0.05", "S 0.00 0.00 -1.00", "Nb -3.37 3.80 0.00", "S -1.65 2.89 1.57", "S -1.70 2.93 -1.62", "Nb 0.01 -2.19 -0.06", "S 1.67 -2.87 1.56", "S 1.69 -2.93 -1.63", "Nb 1.90 1.09 -0.06", "S 3.32 -0.01 1.56", "S 3.38 0.00 -1.63", "Nb 0.00 3.83 -0.02", "S 1.65 2.88 1.57", "S 1.69 2.93 -1.63", "Nb 3.33 -1.92 -0.03", "Nb -4.98 1.02 0.00", "S -3.33 -0.01 1.57", "S -3.38 0.00 -1.62", "S -5.02 2.90 1.59", "S -5.03 2.90 -1.58", "Nb -1.61 -4.82 0.00", "Nb -3.31 -1.92 -0.02", "S -1.67 -2.87 1.57", "S -1.69 -2.93 -1.63"], "landing_from_above": ["Na -1.09 -0.63 3.11", "Nb -1.87 1.09 -0.13", "S 0.01 0.01 -1.08", "Nb -3.37 3.81 0.02", "S -1.63 2.84 1.55", "S -1.70 2.96 -1.64", "Nb 0.01 -2.16 -0.14", "S 1.65 -2.83 1.55", "S 1.71 -2.95 -1.64", "Nb 1.89 1.08 -0.09", "S 3.30 -0.01 1.56", "S 3.40 0.00 -1.63", "Nb 0.01 3.83 -0.03", "S 1.64 2.86 1.57", "S 1.70 2.94 -1.63", "Nb 3.32 -1.91 -0.03", "Nb -4.99 1.02 0.01", "S -3.30 -0.01 1.55", "S -3.42 0.00 -1.64", "S -5.01 2.89 1.61", "S -5.03 2.91 -1.56", "Nb -1.62 -4.82 0.02", "Nb -3.32 -1.92 -0.05", "S -1.66 -2.84 1.55", "S -1.71 -2.96 -1.64"], "landing_from_below": ["Na -1.43 -0.82 -3.34", "Nb -1.88 1.10 -0.02", "S 0.01 0.01 -0.99", "Nb -3.36 3.81 -0.01", "S -1.65 2.89 1.58", "S -1.68 2.92 -1.62", "Nb 0.01 -2.18 -0.02", "S 1.68 -2.88 1.58", "S 1.68 -2.92 -1.62", "Nb 1.90 1.10 -0.02", "S 3.34 -0.02 1.58", "S 3.38 0.00 -1.61", "Nb 0.00 3.83 -0.02", "S 1.66 2.90 1.58", "S 1.69 2.92 -1.61", "Nb 3.32 -1.91 -0.02", "Nb -4.99 1.02 0.00", "S -3.34 -0.01 1.56", "S -3.39 0.01 -1.62", "S -5.01 2.90 1.58", "S -5.02 2.90 -1.60", "Nb -1.61 -4.83 0.00", "Nb -3.33 -1.92 -0.01", "S -1.68 -2.88 1.56", "S -1.69 -2.94 -1.62"], "top_of_the_path": ["Na -1.65 0.53 -0.52", "Nb -2.68 2.64 1.46", "S 0.45 -0.21 -1.40", "Nb -3.85 4.00 -0.77", "S -0.89 3.10 2.78", "S -1.69 3.01 -0.71", "Nb 0.06 -2.28 -0.42", "S 1.64 -2.94 1.38", "S 1.80 -3.10 -1.83", "Nb 2.02 0.98 -0.11", "S 3.38 -0.13 1.53", "S 3.49 -0.06 -1.69", "Nb 0.16 3.92 0.60", "S 1.92 2.68 1.74", "S 1.54 2.97 -1.37", "Nb 3.37 -2.02 -0.11", "Nb -5.11 0.84 -0.22", "S -3.23 0.30 1.50", "S -3.64 -0.22 -1.85", "S -5.07 2.91 1.24", "S -5.30 2.67 -1.99", "Nb -1.65 -4.89 -0.08", "Nb -3.45 -1.96 -0.17", "S -1.60 -2.75 1.32", "S -1.77 -2.99 -1.79"]}, "run_times": ["relaxation with rev-vdW-DF2 in our DFT code (3 atoms): 11 s on 8 vCPUs (AMD EPYC).", "starting structures, relaxed by the learned potential PET-MAD-S 1.6 (47 atoms): 49 s on 4 vCPUs (AMD EPYC).", "rev-vdW-DF2 relaxations in our DFT code, with searches for lower electronic states, 25 runs (47 to 48 atoms): 53 to 320 s each on 16 vCPUs (AMD EPYC, Intel Xeon).", "a search for resting places and paths, by the learned potential PET-MAD-S 1.6 (48 atoms): 747 s on 8 vCPUs (AMD EPYC).", "rev-vdW-DF2 climbing elastic band in our DFT code, with a search for lower electronic states at its top, 2 runs (48 atoms): 849 to 1,172 s each on 16 vCPUs (Intel Xeon).", "single points in our DFT code, with searches for lower electronic states, by rev-vdW-DF2, r²SCAN+rVV10, RPBE, 6 runs (1 to 48 atoms): 36 to 1,853 s each on 16 vCPUs (AMD EPYC, AMD EPYC 9755, Intel Xeon).", "single points in our DFT code, with searches for lower electronic states, by rev-vdW-DF2 (47 atoms): 159 s on 16 vCPUs (Intel Xeon).", "rev-vdW-DF2 relaxation of the solid metal in our DFT code (1 atoms): 11 s on 8 vCPUs (AMD EPYC)."]}